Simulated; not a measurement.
{"formula": "LiPuBr6", "space_group": "C2/m", "property": "magnetic ground state among collinear orders", "method": {"name": "r²SCAN+rVV10", "program": "dft", "known_error": "On compounds of Ce, Yb and the actinides in our tests, it told rightly whether a magnet has a net moment or is an antiferromagnet in 29 of 41, and gave moments to 30 of 43 that have no magnetic order."}, "notes": ["The moments are spins alone, and a site's is that within a sphere whose radius is about 0.4 of its atom's shortest bond.", "A label such as Br1 counts that element's sites, in the structure's order.", "The values with spin–orbit coupling rest on a further run, with no atom moved and the spins started along c. All the others leave it out. A small change in an actinide's spin doesn't show that the coupling matters little.", "A partly filled 5f shell has several states in r²SCAN, and a calculation can end in one that is up to 0.1 eV per atom above the lowest, with another gap and another ranking of the magnetic orders.", "The moments on plutonium are the spins alone, without the orbital moment, which opposes the spin and is usually as large or larger. The real moments on plutonium, and their order, may be quite different, or they may vanish.", "r²SCAN puts the filled 5f levels of plutonium too high and the empty ones too low, so the real gap may be much wider than r²SCAN's, as it was by 1.5 to 2 eV in our tests of three dioxides."], "caution": "Some of these results are doubtful; see the notes after them.", "values": {"magnetic_order": "antiferromagnetic", "kind_of_order_is_decided_in_this_method": true, "net_moment_μB_per_formula_unit": 0.0, "site_moments_μB": {"Pu": [3.49, -3.49], "Br1": [0.09, -0.09], "Br2": [0.08, -0.08]}, "with_spin_orbit": {"sizes_of_spin_moments_μB": {"Pu": 3.24}}, "without_it_on_the_same_k_points": {"sizes_of_spin_moments_μB": {"Pu": 3.49}}}, "structure": {"cell": {"a": 6.747, "b": 11.501, "c": 6.71, "beta": 110.48}, "sites": [["Li", "2a", 0, 0, 0], ["Pu", "2d", 0, 0.5, 0.5], ["Br", "4i", 0.2577, 0, 0.7381], ["Br", "8j", 0.2501, 0.1624, 0.2453]], "relaxed_in": "r²SCAN+rVV10", "starting_structure": "a calculated one from the Alexandria database"}, "ground_state": {"method": "r²SCAN+rVV10", "program": "dft", "energy_above_hull_meV_per_atom": 84}, "notes_on_the_results": {"notes": ["By their coarse meshes of k-points, the list's energies can be several meV off.", "Spins are opposed in half of the Pu–Pu pairs at 6.67 Å and in none at 6.71 Å. The spins form alternating (110) layers, 5.5 Å apart. With its spins parallel, the net moment is 3.00 μB per formula unit, which counts the spin outside the spheres too.", "This is the lowest state found from 11 collinear starts. The list's distances and energies, per Pu, are from rougher runs with fewer k-points, on the structure relaxed from parallel spins. With the full k-points, and relaxed only where that promised a gain, this state lies 5.0 meV per Pu below parallel spins. Relaxing this order promised next to no gain, so its structure is the one to which the parallel start relaxed. The list leaves out further states, from +113 up."]}}